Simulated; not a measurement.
{"formula": "YCr2Al20", "space_group": "Fd-3m", "property": "electric field gradients and quadrupole couplings", "method": {"name": "r²SCAN", "program": "dft", "known_error": "In our tests on 74 crystals, none a known magnet or with a U, 83 quadrupole couplings lay typically 10% from the measured ones, but small ones can be far off, and in four salts with nearly degenerate d orbitals Fe's Mössbauer splittings were mostly 1.6 to 3 times too large."}, "notes": ["The gradients are for atoms at rest. Vzz is the tensor's principal value of largest size. A coupling is the size of eQVzz/h, for the isotope's tabulated quadrupole moment Q (Stone, IAEA, INDC(NDS)-0833, 2021). A site's number counts its element's sites in the structure's order.", "The gradients are those of the magnetic state, whose order, uneven filling of the orbitals or slight distortion can give a site a gradient or an asymmetry that the structure's symmetry forbids. Where it makes a site's atoms differ, the largest is given. An NQR line leaves out the hyperfine field of that order, which would split it.", "The remaining notes are on the crystal's structure and ground state.", "r²SCAN puts the magnetic metals Cr, Fe and Co too low in energy beside many of their compounds, so one that has been made can seem unstable, most of all where that element is among its competing phases.", "r²SCAN can give a metal moments that are too large, or that the real one lacks, and can choose the wrong order."], "caution": "Some of these results are doubtful; see the notes after them.", "structure": {"origin_choice": 2, "cell": {"a": 14.351}, "sites": [["Y", "8a", 0.125, 0.125, 0.125], ["Cr", "16d", 0.5, 0.5, 0.5], ["Al", "16c", 0, 0, 0], ["Al", "48f", 0.4885, 0.125, 0.125], ["Al", "96g", 0.0584, 0.0584, 0.3264]], "relaxed_in": "r²SCAN", "starting_structure": "a calculated one from the Materials Project"}, "values": {"sites": {"Y": {"Vzz_1e21_V_per_m2": 0.0}, "Cr": {"Vzz_1e21_V_per_m2": -1.8, "asymmetry": 0.0, "isotope": "53Cr", "quadrupole_coupling_size_MHz": 6.52, "highest_NQR_line_MHz": 3.26}, "Al1": {"Vzz_1e21_V_per_m2": -1.31, "asymmetry": 0.0, "Vzz_axis": "along ⟨111⟩ (towards a neighbouring Y)", "isotope": "27Al", "quadrupole_coupling_size_MHz": 4.63, "highest_NQR_line_MHz": 1.39}, "Al2": {"Vzz_1e21_V_per_m2": -3.02, "asymmetry": 0.19, "Vzz_axis": "along ⟨110⟩ (towards a neighbouring Cr)", "isotope": "27Al", "quadrupole_coupling_size_MHz": 10.7, "highest_NQR_line_MHz": 3.19}, "Al3": {"Vzz_1e21_V_per_m2": 1.39, "asymmetry": 0.3, "Vzz_axis": "along ⟨110⟩", "isotope": "27Al", "quadrupole_coupling_size_MHz": 4.91, "highest_NQR_line_MHz": 1.45}}}, "ground_state": {"method": "r²SCAN", "program": "dft", "energy_above_hull_meV_per_atom": 10, "magnetic_order": "ferromagnetic"}, "notes_on_the_results": {"notes": ["By Löwdin's projections, Al1's p orbital along the axis of Vzz holds 0.70 electrons, and the two across it 0.60 each on average; Al2's p orbital along the axis of Vzz holds 0.81 electrons, and the two across it 0.67 each on average; Al3's p orbital along the axis of Vzz holds 0.68 electrons, and the two across it 0.73 each on average. These counts move charge from anions to cations, so they compare only between sites with like neighbours, and to about 0.03 electron. In our tests an imbalance of under 0.2 electron followed the gradient poorly.", "At Cr, a coarser mesh of k-points may change the gradient by up to a quarter, or by 0.04 × 10²¹ V/m² where it is small."]}, "run_times": {"this_property": ["r²SCAN single point with electric field gradients, 2 runs (46 atoms, spin-polarised): 15 s (4×4×4 k-mesh) and 28 s (5×5×5 k-mesh) on 16 vCPUs (AMD EPYC).", "r²SCAN single point (46 atoms, 5×5×5 k-mesh, spin-polarised): 34 s on 16 vCPUs (AMD EPYC).", "Together these used 21 vCPU-minutes."]}}